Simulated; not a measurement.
{"formula": "Pd2SI2", "space_group": "I4_1/amd", "property": "band gap", "method": {"name": "HSE06, without phonons or spin–orbit coupling, but for the values that name the coupling", "program": "dft", "known_error": "In our tests on nine compounds of Pd, Pt or Ir without moments, none an oxide, fluoride or chloride, HSE06 missed the measured gap by 0.3 eV on average, either way."}, "notes": ["HSE06's band edges were sought on its k-mesh, at points where the ground state's bands lie at or near their edges, and where its own levels pointed to a narrower gap. So a place that symmetry doesn't fix is usually taken from those bands, and is only rough.", "The change that spin–orbit coupling makes to the gap is from HSE06 made self-consistent with it.", "Coordinates of k are in the reciprocal axes of the conventional cell."], "structure": {"origin_choice": 2, "cell": {"a": 7.252, "c": 11.332}, "sites": [["Pd", "8c", 0, 0, 0], ["S", "4a", 0, 0.75, 0.125], ["I", "8e", 0, 0.25, 0.1685]], "relaxed_in": "r²SCAN+rVV10", "starting_structure": "a calculated one, made by putting other elements into a structure from the Materials Project or the Crystallography Open Database and relaxing it with the learned potential PET-OMat"}, "values": {"band_gap_eV": 1.53, "gap_type": "indirect", "valence_top_at": "zone-boundary point k = (0, 0, 1)", "conduction_bottom_at": "near k = (0.44, 0, 0)", "least_direct_gap_eV": 2.0, "least_direct_gap_at": "near k = (0.56, 0, 0)", "band_gap_with_spin_orbit_eV": 1.57, "least_direct_gap_with_spin_orbit_eV": 1.96}, "ground_state": {"method": "r²SCAN+rVV10", "program": "dft", "energy_above_hull_meV_per_atom": 44, "band_gap_eV": 0.68, "band_gap_with_spin_orbit_eV": 0.73, "magnetic_order": "none"}, "run_times": {"this_property": ["HSE06 single point with band energies, 2 runs (10 atoms): 20 s (16 k-points, bands at 2 k-points) and 76 s (75 k-points, bands at 6 k-points) on 16 vCPUs (Intel Xeon).", "HSE06+SOC single point with band energies (10 atoms, 16 k-points, bands at 2 k-points): 77 s on 32 vCPUs (Intel Xeon).", "Together these used 67 vCPU-minutes."]}}